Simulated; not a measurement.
{"formula": "Fe25Si9", "space_group": "P-3", "property": "orbital make-up of the electronic states", "method": {"name": "r²SCAN, with Löwdin's projections of the states", "program": "our DFT code", "known_error": "In our tests on 61 crystals, our DFT code and VASP agreed within 0.05 eV on a centre and 1 point on a share nine times in ten, but another choice of orbitals often changes a share by 10 to 60% of itself, and typically moves a centre by 0.1 eV, or by 0.3 for an early metal's d and 0.7 for a metal's p."}, "notes": ["Our DFT code projects the states on free atoms' orbitals, made orthogonal by Löwdin's method, and our own script averages over energy, so counts and shares are approximate.", "A shell's centre is the mean energy of the middle 80% of its filled states, over all its element's atoms, and its marks are the means around their 10% and 90% points. Its count includes its share of the bonds, so a formally empty shell has one too.", "Energies are from the Fermi level, and states are counted down to −12 eV, or −17 for Si 3p. A shell may have gaps between its marks, so its centre is a mean and needn't be a level. Weight in a distant band can pull a mark far out, and the centre too.", "Densities of states are of both spins, and are converged to about 5%, except beside narrow peaks and in dips. Those at the Fermi level are averaged over about 0.1 eV, so beside a steep edge they take in its tail.", "The rest of the states lies in shells that aren't named, such as most elements' outer s, or in no orbital, as between the atoms. Most metals' empty p shells aren't projected on, so their neighbours' counts and shares take in part of that weight.", "The remaining notes are on the crystal's structure and ground state.", "r²SCAN puts the magnetic metals Cr, Fe and Co too low in energy beside many of their compounds, so one that has been made can seem unstable, most of all where that element is among its competing phases.", "r²SCAN can give a metal moments that are too large, or that the real one lacks, and can choose the wrong order."], "structure": {"cell": {"a": 6.818, "c": 9.735}, "sites": [["Fe", "1a", 0, 0, 0], ["Fe", "2c", 0, 0, 0.2511], ["Fe", "2d", "1/3", "2/3", 0.1308], ["Fe", "2d", "1/3", "2/3", 0.7371], ["Fe", "6g", 0.0217, 0.3419, 0.5743], ["Fe", "6g", 0.0257, 0.3567, 0.3215], ["Fe", "6g", 0.0872, 0.6765, 0.9366], ["Si", "1b", 0, 0, 0.5], ["Si", "2d", "1/3", "2/3", 0.4781], ["Si", "6g", 0.0068, 0.6809, 0.1832]], "relaxed_in": "r²SCAN", "starting_structure": "a guess, made by putting other elements into another crystal's structure, and relaxing or resizing it with learned potentials"}, "values": {"filled_shells": {"Fe 3d": {"electrons_per_atom": 6.8, "centre_eV": -2.68, "lower_mark_eV": -4.9, "upper_mark_eV": -0.9}, "Si 3p": {"electrons_per_atom": 3.2, "centre_eV": -4.63, "lower_mark_eV": -6.8, "upper_mark_eV": -1.6}}, "states_at_the_fermi_level_per_eV_per_atom": 0.58, "mean_states_per_eV_per_atom_in_ranges_from_the_fermi_level": {"−1.5 to 0 eV": 0.83, "−0.3 to 0 eV": 0.59, "0 to 0.3 eV": 0.57, "0 to 1.5 eV": 0.66}, "shares_at_the_fermi_level_percent": {"Fe 3d": 82, "Si 3p": 9, "the rest": 9}, "states_at_the_fermi_level_per_eV_per_atom_of_its_element": {"Fe 3d": 0.65, "Si 3p": 0.19}}, "ground_state": {"method": "r²SCAN", "program": "our DFT code", "energy_above_hull_meV_per_atom": 53, "magnetic_order": "ferromagnetic"}, "notes_on_the_results": {"notes": ["Within 1.5 eV of the Fermi level the density of states, per eV and atom and averaged over about 0.1 eV, is highest (1.29) at the lower end of that range. Within 1.5 eV of the Fermi level it is lowest (0.51) at +0.55 eV."]}, "run_times": {"this_property": ["Our DFT code, r²SCAN single point with density of states (34 atoms, 144 k-points, 847-point k-mesh for the density of states, spin-polarised): 11 min on 16 vCPUs (Intel Xeon)."]}}